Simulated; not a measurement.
{"formula": "LiCaMgGa", "space_group": "F-43m", "property": "band gap", "method": {"name": "HSE06, without phonons or spin–orbit coupling", "program": "dft", "known_error": "In our tests HSE06 closed several narrow gaps, of up to 0.3 eV, and an optical one of 0.75 eV. A zero can also be false where the real crystal has a lower symmetry."}, "structure": {"cell": {"a": 6.998}, "sites": [["Li", "4a", 0, 0, 0], ["Ca", "4c", 0.25, 0.25, 0.25], ["Mg", "4d", 0.75, 0.75, 0.75], ["Ga", "4b", 0.5, 0.5, 0.5]], "relaxed_in": "r²SCAN", "starting_structure": "a calculated one from the Alexandria database"}, "values": {"band_gap_eV": 0.0}, "ground_state": {"method": "r²SCAN", "program": "dft", "energy_above_hull_meV_per_atom": 0, "band_gap_eV": 0.0, "magnetic_order": "none"}, "notes_on_the_results": {"notes": ["The valence and conduction bands overlap, by at least 0.41 eV."]}, "run_times": {"this_property": ["HSE06 single point (4 atoms, 6×6×6 k-mesh): 18 s on 16 vCPUs (Intel Xeon)."]}}